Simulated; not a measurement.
{"formula": "Mg6InBi5", "space_group": "P-1", "property": "band gap", "method": {"name": "HSE06, without phonons or spin–orbit coupling, but for the values that name the coupling", "program": "dft", "known_error": "In our tests HSE06 closed several narrow gaps, of up to 0.3 eV, and an optical one of 0.75 eV. A zero can also be false where the real crystal has a lower symmetry."}, "structure": {"cell": {"a": 6.677, "b": 6.772, "c": 7.819, "alpha": 87.36, "beta": 70.96, "gamma": 76.57}, "sites": [["Mg", "2i", 0.0794, 0.3227, 0.7271], ["Mg", "2i", 0.3112, 0.9507, 0.2114], ["Mg", "2i", 0.4758, 0.4145, 0.3126], ["In", "1a", 0, 0, 0], ["Bi", "1f", 0.5, 0, 0.5], ["Bi", "2i", 0.1326, 0.7275, 0.5647], ["Bi", "2i", 0.3083, 0.358, 0.0167]], "relaxed_in": "r²SCAN+rVV10", "starting_structure": "a calculated one from the Alexandria database"}, "values": {"band_gap_eV": 0.0, "band_gap_with_spin_orbit_eV": 0.0}, "ground_state": {"method": "r²SCAN+rVV10", "program": "dft", "energy_above_hull_meV_per_atom": 122, "band_gap_eV": 0.0, "band_gap_with_spin_orbit_eV": 0.0, "magnetic_order": "none"}, "notes_on_the_results": {"notes": ["When HSE06 is made self-consistent with spin–orbit coupling, there is still no gap."]}, "run_times": {"this_property": ["HSE06 single point with band energies (12 atoms, 48 k-points, bands at 14 k-points): 67 s on 32 vCPUs (Intel Xeon).", "r²SCAN+SOC single point with band energies (12 atoms, 100 k-points, with a search for the band edges over many further k-points): 59 s on 16 vCPUs (Intel Xeon).", "HSE06+SOC single point with band energies (12 atoms, 48 k-points, bands at 5 k-points): 4.6 min on 32 vCPUs (Intel Xeon).", "r²SCAN single point (12 atoms, 36 k-points): 16 s on 4 vCPUs (Intel Xeon).", "r²SCAN single point (12 atoms, 320 k-points): 40 s on 16 vCPUs (Intel Xeon).", "r²SCAN single point with band energies (12 atoms, 144 k-points, bands at 384 k-points): 40 s on 16 vCPUs (Intel Xeon).", "Together these used 3.7 vCPU-hours."]}}